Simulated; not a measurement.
{"formula": "WO3", "space_group": "P2_1/c", "property": "point defect", "of": {"defect": "As on O's site", "site": ["O", "4e", 0.2482, 0.1849, 0.4941]}, "method": {"name": "r²SCAN supercell at one k-point, searched from several starting structures in PBEsol, corrected for its size, and set against HSE06's band edges, with the energies of the states that are stable or nearly so from a larger supercell of 160 atoms", "program": "VASP 6.6.1, with our DFT code for the band edges and the permittivity, and pydefect 0.10.1 for the correction", "known_error": "This sort of defect wasn't checked systematically, but donors' levels deeper than 0.1 eV were 0.4 eV from measured ones on average, and anion vacancies' 0.6 eV; formation energies were 0.5 eV off for Schottky and Frenkel pairs, nearly all in halides, and a like calculation of neutral oxygen vacancies was 0.8 eV off; those tests had no larger supercell."}, "notes": ["The remaining notes are on the crystal's structure and ground state.", "The gap in r²SCAN is typically 20 to 30% too narrow, by our tests."], "caution": "Some of these results are doubtful; see the notes after them.", "structure": {"cell": {"a": 5.285, "b": 5.193, "c": 7.742, "beta": 91.37}, "sites": [["W", "4e", 0.2458, 0.2351, 0.2139], ["O", "4e", 0.0395, 0.5372, 0.2827], ["O", "4e", 0.2482, 0.1849, 0.4941], ["O", "4e", 0.4687, 0.5315, 0.7173]], "relaxed_in": "r²SCAN", "starting_structure": "a calculated one from the Materials Project"}, "values": {"host_band_gap_eV": 3.09, "stable_charges": [3, 2], "further_charges_may_be_stable": true, "transition_levels": [{"charges": "+3/+2", "above_valence_band_eV": null, "below_conduction_band_eV": null}], "formation_energy_with_fermi_level_at_valence_band_top_eV": {"+3": -5.48, "+2": null}, "formation_energy_with_fermi_level_in_mid_gap_eV": null, "growth_for_these_energies": {"favours_the_defect": "most", "chemical_potentials_from_elements_at_0_K_eV": {"As": 0.0, "O": -2.3}, "in_equilibrium_with": ["elemental As", "solid W₉O₂₆ (structure by analogy)"]}}, "ground_state": {"method": "r²SCAN", "program": "our DFT code", "energy_above_hull_meV_per_atom": 0, "magnetic_order": "none"}, "notes_on_the_results": {"notes": ["Charges from +3 to −1 were calculated, in a supercell of 64 atoms whose images lie 10.4 Å apart. There, at one mean-value k-point, away from Γ, VASP relaxed 93 defect structures with PBEsol, and then, with r²SCAN, the best at each charge that the defect held. A relaxation stops, often at its first step in the second functional, once it is predicted to gain under 4 meV more in the first or 8 meV in the second, and that gain is counted. One that runs out of steps may have up to 50 meV left. The size correction (after Kumagai and Oba) uses a static permittivity of 10 to 60 by axis. Each of three sites of O had its own search through the charges. The numbers here are for the site O2, on which the defect costs least in r²SCAN, to within 0.05 eV, at a charge of +3.", "Aligned by the mean electrostatic potential, HSE06's valence-band top lies 0.68 eV below r²SCAN's, and its conduction-band bottom 0.28 eV above r²SCAN's, whose gap is 2.12 eV with the supercell's settings. These values leave out spin–orbit coupling, which narrows the ground state's gap by 0.02 eV. Unless it is said below, a deep level stays put while those edges move, so its depth changes by that edge's shift.", "With r²SCAN, VASP also relaxed the states that are stable or nearly so in a larger supercell, of 160 atoms whose images lie 13.9 Å apart, and corrected them likewise. That changed their energies by +0.27 eV at +3, +0.77 eV at +2 and +0.49 eV at +1. The results include those changes, while the structures and any other state's energy are the first cell's. Counting from the valence-band top, the first cell alone gave (+3/+2) not settled; (+2/+1) not settled; (+1/0) not settled. A still larger cell might move the formation energy by up to as much again, either way.", "The level (+3/+2) isn't settled: at a charge of +2, its electron might trap itself in so polar a crystal, and no distortion that would trap it was calculated. It isn't known whether the defect can turn negative.", "At a charge of +3, it has 2 O at 1.81 to 1.92 Å, where O had 1 W at 1.75 Å (of which 1 W is now 2.67 Å away), and lies 1.8 Å off the site.", "At a charge of +1 it or the atoms near it can rearrange, but the best such structure that was found misses being stable by 0.42 eV where it comes nearest: it has 1 O at 1.88 Å, where O had 1 W at 1.75 Å (of which 1 W is now 2.62 Å away), and lies 1.0 Å off the site.", "At a charge of +1 at least one starting structure didn't settle, or rearranged the whole cell, and is left out. Not every starting structure settled in the search for a distortion that traps an electron at a charge of +1, so a lower state at a charge of 0 may have been missed.", "The levels on the other sites are only for information, and are from r²SCAN's energies in the first supercell, counted from HSE06's valence-band top. On O1 it costs 0.41 eV more in mid-gap, and has (+3/+2) shallow, about 0.14 eV from the conduction-band bottom by a hydrogen-like model; (+2/+1) shallow, about 0.064 eV from the conduction-band bottom by a hydrogen-like model; (+1/0) shallow, about 0.016 eV from the conduction-band bottom by a hydrogen-like model, though not all of that is settled. On O3 it costs 0.45 eV more in mid-gap, and has (+3/+2) at 2.95 eV; (+2/+1) not settled; (+1/0) not settled, though not all of that is settled. So a lower state on another site may have been missed.", "These further numbers aren't settled. By r²SCAN's own states, at +3, +2 and +1, the metastable (+2/+1) lies 0.42 eV below the conduction-band bottom, and (+3/+2) lies 0.64 eV inside the conduction band.", "Whether a charge more negative than +2 is stable isn't known, since that turns on an energy that this method can't give.", "These numbers aren't settled, and are only for information. With the Fermi level at the valence-band top, the formation energy came out at −2.54 eV or less at a charge of +2, 0.49 eV or less at +1 and 3.56 eV or less at 0. A bound isn't a run's energy, but that of the next charge with a weakly bound carrier added. In mid-gap the formation energy came out at −0.85 eV.", "O₂ is taken as no richer than at 1000 K and 1 bar, and all else is at 0 K. With the Fermi level less than 1.83 eV above the valence-band top its energy is below zero, so it would form until it had pushed the Fermi level back.", "No charge more positive than +3 was calculated, though it may reach one, so a level may be missing, and the formation energy too high. At a charge of +2 the larger supercell changed the energy by far more than is usual, so the two cells may have relaxed to different structures, and the energies and levels there are less sure. Only the nearest neighbours are listed, so longer bonds may be left out. An element's sites are numbered in the order in which the structure lists them. In such a compound of W, HSE06's gap may be too wide as well as too narrow, and the levels' depths err with it. The edges' error also passes into the formation energies of charged states, and of those with a shallow or localised carrier.", "This defect has settled charges or levels only in r²SCAN, so no other functional confirms them."]}, "run_times": {"this_property": ["Our DFT code, r²SCAN single point (16 atoms, 48 k-points): 5 s on 4 vCPUs (AMD EPYC).", "Our DFT code, HSE06 single point with band energies (16 atoms, 48 k-points, bands at 4 k-points): 72 s on 16 vCPUs (Intel Xeon).", "Our DFT code, r²SCAN single point with band energies (16 atoms, 96 k-points, bands at 4 k-points): 7 s on 4 vCPUs (AMD EPYC).", "Our DFT code, r²SCAN DFPT Γ-point phonons, permittivity and Born charges with their ground state (16 atoms, 72 k-points, further k-points of its own for the field's response): 84 s on 16 vCPUs (Intel Xeon).", "pydefect, finite-size charge corrections, 104 runs: 1 to 3 s each on 4 vCPUs (AMD EPYC), summing to 3.8 min.", "Its runs, timed or not, include those on the perfect crystal, and any on an element, but not those behind its hull of competing phases."]}}